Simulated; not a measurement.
{"formula": "Fe2Pt", "space_group": "I4_1/amd", "property": "magnetic moments under pressure", "method": {"name": "r²SCAN, from cells of slightly less and more volume with the shape and atoms relaxed, at 0 K", "program": "dft", "known_error": "In our tests of r²SCAN on three strongly magnetic metals, the net moment's fall with pressure was within 12% of the measured one in two of them, but three times too small in YFe₂, and in 29 crystals whose d ln m/d ln V was 1 or more, another meta-GGA found no magnetic order in half, and typically differed by a factor of two in the rest."}, "notes": ["The values leave out spin–orbit coupling.", "The remaining notes are on the crystal's structure and ground state.", "r²SCAN puts the magnetic metals Cr, Fe and Co too low in energy beside many of their compounds, so one that has been made can seem unstable, most of all where that element is among its competing phases.", "r²SCAN can give a metal moments that are too large, or that the real one lacks, and can choose the wrong order."], "caution": "Some of these results are doubtful; see the notes after them.", "values": {"log_moment_slope_with_log_volume": 0.47, "hydrostatic_bulk_modulus_GPa": 194}, "structure": {"origin_choice": 2, "cell": {"a": 3.714, "c": 23.268}, "sites": [["Fe", "8e", 0, 0.25, 0.1241], ["Fe", "8e", 0, 0.25, 0.7903], ["Pt", "8e", 0, 0.25, 0.2937]], "relaxed_in": "r²SCAN", "starting_structure": "a calculated one from the Alexandria database"}, "ground_state": {"method": "r²SCAN", "program": "dft", "energy_above_hull_meV_per_atom": 34, "magnetic_order": "ferromagnetic"}, "notes_on_the_results": {"notes": ["With 2% less and more volume (steps of 0.02 in ln V), and the shape and atoms relaxed, in the same magnetic order, the pressure changes by +4.07 and −3.67 GPa, which is a bulk modulus of 194 GPa. Each 1% of volume changes a by 0.29% and c by 0.43%.", "The integral of the spin density's size, which is 2.32 μB per atom, changes by −0.93% when squeezed and by +0.94% when stretched, so d ln m/d ln V is 0.47. The net moment changes by −0.049 and +0.052 μB per formula unit.", "In this method a strain lowers the structure's energy, so it is mechanically unstable, and these results are for it with its symmetry kept."]}, "run_times": {"this_property": ["r²SCAN relaxation in a fixed cell, 5 runs (12 atoms, 675 k-points, spin-polarised): from 29 s (3 steps) to 86 s (4 steps) on 16 vCPUs (Intel Xeon), summing to 4.0 min."]}}